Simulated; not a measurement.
{"formula": "CsLiUP2S8", "space_group": "R-3c", "property": "electric field gradients and quadrupole couplings", "method": {"name": "r²SCAN+rVV10", "program": "dft", "known_error": "In our tests on 74 crystals, none a known magnet or with a U, 83 quadrupole couplings lay typically 10% from the measured ones, but small ones can be far off, and in four salts with nearly degenerate d orbitals Fe's Mössbauer splittings were mostly 1.6 to 3 times too large."}, "notes": ["The gradients are for atoms at rest. Vzz is the tensor's principal value of largest size. A coupling is the size of eQVzz/h, for the isotope's tabulated quadrupole moment Q (Stone, IAEA, INDC(NDS)-0833, 2021). A site's number counts its element's sites in the structure's order.", "Spin–orbit coupling is left out, which can move the gradients at and beside U. In our tests it moved some heavy elements' by next to nothing, and Bi's in Bi₂Se₃ by over half.", "The gradients are those of the magnetic state, whose order, uneven filling of the orbitals or slight distortion can give a site a gradient or an asymmetry that the structure's symmetry forbids. Where it makes a site's atoms differ, the largest is given. An NQR line leaves out the hyperfine field of that order, which would split it.", "The remaining notes are on the crystal's structure and ground state.", "A partly filled 5f shell has several states in r²SCAN, and a calculation can end in one that is up to 0.1 eV per atom above the lowest, with another gap and another ranking of the magnetic orders.", "The ground state's moments on uranium are the spins alone, without the orbital moments that spin–orbit coupling brings. The real moments on uranium, and their order, may be quite different, or they may vanish.", "r²SCAN puts the filled 5f levels of uranium too high and the empty ones too low, so the real gap may be much wider than r²SCAN's.", "With spin–orbit coupling a gap in r²SCAN+rVV10 is usually too narrow, so it needn't be nearer the real one than the gap without.", "r²SCAN+rVV10 can choose the wrong magnetic order, or give one to a crystal that really has none."], "caution": "The crystal's structure or ground state is in some doubt; see the notes after the results.", "values": {"sites": {"Cs1": {"Vzz_1e21_V_per_m2": 0.72, "asymmetry": 0.0, "isotope": "133Cs", "quadrupole_coupling_size_MHz": 0.06, "highest_NQR_line_MHz": 0.013}, "Cs2": {"Vzz_1e21_V_per_m2": 3.44, "asymmetry": 0.0, "isotope": "133Cs", "quadrupole_coupling_size_MHz": 0.286, "highest_NQR_line_MHz": 0.061}, "Li": {"Vzz_1e21_V_per_m2": -0.081, "asymmetry": 0.12, "Vzz_axis": "towards a neighbouring S", "isotope": "7Li", "quadrupole_coupling_size_MHz": 0.078, "highest_NQR_line_MHz": 0.039}, "U": {"Vzz_1e21_V_per_m2": null}, "P": {"Vzz_1e21_V_per_m2": 1.22, "asymmetry": 0.28}, "S1": {"Vzz_1e21_V_per_m2": 17.4, "asymmetry": 0.29, "isotope": "33S", "quadrupole_coupling_size_MHz": 29.2, "highest_NQR_line_MHz": 14.8}, "S2": {"Vzz_1e21_V_per_m2": 16.6, "asymmetry": 0.18, "isotope": "33S", "quadrupole_coupling_size_MHz": 27.9, "highest_NQR_line_MHz": 14.0}, "S3": {"Vzz_1e21_V_per_m2": 16.3, "asymmetry": 0.19, "isotope": "33S", "quadrupole_coupling_size_MHz": 27.4, "highest_NQR_line_MHz": 13.8}, "S4": {"Vzz_1e21_V_per_m2": 16.6, "asymmetry": 0.15, "isotope": "33S", "quadrupole_coupling_size_MHz": 27.8, "highest_NQR_line_MHz": 13.9}}}, "structure": {"cell": {"a": 15.242, "c": 28.972}, "sites": [["Cs", "6a", 0, 0, 0.25], ["Cs", "12c", 0, 0, 0.075], ["Li", "18e", 0.3677, 0, 0.25], ["U", "18e", 0.6649, 0, 0.25], ["P", "36f", 0.0401, 0.5122, 0.8372], ["S", "36f", 0.0003, 0.186, 0.1477], ["S", "36f", 0.0095, 0.4852, 0.906], ["S", "36f", 0.0058, 0.2497, 0.6632], ["S", "36f", 0.0878, 0.5159, 0.7019]], "relaxed_in": "r²SCAN+rVV10", "starting_structure": "a calculated one from the Materials Project"}, "ground_state": {"method": "r²SCAN+rVV10", "program": "dft", "energy_above_hull_meV_per_atom": 0, "magnetic_order": "antiferromagnetic", "kind_of_order_is_decided_in_this_method": false}, "notes_on_the_results": {"notes": ["In 10²¹ V/m², Vzz comes out as −22.8 (asymmetry 0.65) at U. That isn't given as a value, since the f shell may be partly filled, and this calculation can't be relied on for which of its orbitals are filled.", "Among the atoms of Li, Vzz lies along 3 different directions.", "The remaining notes are on the crystal's structure and ground state.", "The magnetic order is undecided, since a search that included doubled cells couldn't be completed, and an order in one may lie lower. Within the cell too, the lowest states are too close to rank with confidence.", "Against the structure on which the magnetic orders were first compared, the lowest one's relaxation shifts atoms by up to 0.10 Å.", "The ground state's band edges weren't searched for again with spin–orbit coupling, so its gap with that may be too wide."]}, "run_times": {"this_property": ["r²SCAN+rVV10 single point with electric field gradients, with its SCF unconverged (78 atoms, 3×3×3 k-mesh, spin-polarised): 1.9 h on 16 vCPUs (Intel Xeon).", "r²SCAN+rVV10 single point with electric field gradients (78 atoms, 3×3×3 k-mesh, spin-polarised): 73 min on 16 vCPUs (Intel Xeon).", "Together these used 50 vCPU-hours."]}}